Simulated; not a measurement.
{"property": "formation energy and charge levels of a defect in a 2D semiconductor or insulator", "host": "monolayer MoSSe (Janus 2H)", "formula": "MoSSe", "defect": "an adatom of O on the Se face", "symbol": "O_ad", "series": ["Adatoms on the Se face, in monolayer MoSSe, with what is put in changing", "Monolayers with O as an adatom, with the host changing"], "method": "Plane-wave PAW DFT in our DFT code, on a free-standing monolayer that repeats only in its plane, with no symmetry and no vibrations. r²SCAN+rVV10 made 87 rough relaxations in a cell of 48 sites at one k-point, from different sites, remade bonds, random moves and net spins, and from the lowest neutral shapes among 120 relaxations in the learned potential PET-MAD and in another. r²SCAN+rVV10 relaxed the lowest few at each charge in the main cell of 108 sites at Γ, and HSE06, which has no dispersion here, relaxed the lowest few of those, and each charge's shape at the next. r²SCAN+rVV10 also tried HSE06's lowest. rev-vdW-DF2 relaxed only r²SCAN+rVV10's lowest, or failing that HSE06's. Each of these three functionals has its own lattice, which is held. Forces were brought under 0.025 eV/Å. The charges from −2 to +2 were tried. The screened hybrid is a single point on HSE06's structure. It is r²SCAN with a share of exact exchange that follows the sheet's calculated screening, from 6% at short range to 100% at long range. Spin–orbit coupling is only in the values that name it, which are single points with any moment along the normal. Each listed charge's lowest state in the main cell was tested by our DFT code's search for lower electronic states. A charged cell is corrected to a lone defect by our own form of the dielectric-slab correction (after Komsa and others, Phys. Rev. X 4, 031044), with r²SCAN+rVV10's static polarisabilities and the far atoms' potentials.", "lab_check_and_known_error": "This kind missed its lab check for levels, sites and ionisation energies, and passed it for the type of doping. The levels were measured by tunnelling in Mo and W dichalcogenides on substrates, while these sheets are free, and are themselves uncertain by 0.1 to 0.35 eV. With spin–orbit shifts added, HSE06's one-electron levels missed 21 measured depths by 0.30 eV on average (14% of the gap, against a mark of 10%), mostly by being shallower, and ordered 87% of clearly different pairs rightly. Its charge transition levels missed 12 by 0.29 eV (15%), the screened hybrid's by 0.27 (14%), and both ordered only 55% rightly. HSE06 had the measured type of doping in 24 of 26 cases, and the site, shape or spin in 10 of 14, some of them measured on thicker crystals, and two hosts' ionisation energies missed by 3% on average. Before doubtful measurements were set aside those were 25 of 29, 10 of 15 and, for three hosts, 6%. No formation energy was checked against a measurement. In r²SCAN+rVV10, and mostly in Mo and W dichalcogenides, a cell about twice as large moved formation energies and levels by 0.02 eV on average (under 1% of the mean energy or gap), though a shallow carrier's can move by 0.2. In that functional VASP repeated 49 formation energies to 0.02 eV on average (0.7% of their mean size), and 99 levels to under 0.01 eV (0.3% of the gap). In 59 cases from across this kind, a search with three times the starts found an HSE06 state that was over 0.1 eV lower (4% of a typical gap) at 10 of 195 charges, by up to 0.85 eV, though at none in a Mo or W dichalcogenide.", "definitions": "A defect counts as named while its guests stay near their sites and no other atom leaves its own by most of a bond. Other defects of the same atoms, such as swaps, weren't searched in full. Charge transition levels are thermodynamic, between the lowest shapes and spins found at each charge, and include the weakly screened energy of charging a sheet in vacuum. Of the band gaps, only the screened hybrid's and G₀W₀'s have that energy too, so a level just beyond another method's edge (a negative depth) can be inside a free sheet's gap. The screened hybrid's depths can be a few tenths of an eV too large, as its gap is mostly wider than G₀W₀'s and lacks spin–orbit coupling. A substrate or a dielectric would narrow the gap, and make donors and acceptors shallower. A carrier spreads over the cell if its mean weight on the outer half of the atoms is over 60% of that on all. A charge that is only such a carrier isn't counted, and a method that doesn't hold a charge has no value for its levels. A defect that is positive at mid-gap acts as a donor, and one that is negative as an acceptor, while a neutral one may still be a deep trap. There two charges are given where a level lies within 0.1 eV, and a neutral defect's spread carrier counts as given up. The screening length is 2π times the in-plane polarisability. One-electron levels are Kohn–Sham eigenvalues above that method's valence band, aligned by the far atoms with no charge correction. They're among the ten bands on either side of the last filled one, less those that spread over the cell. Without spin or spin–orbit coupling each holds two electrons. HSE06's solid reservoirs have r²SCAN+rVV10's cells, which are scaled to its own minimum unless they hold layers, chains or molecules. In a limit that is rich in one of the host's elements, the monolayer sets the other's, and no further compound is considered. A method in which the monolayer is unstable against its elements has no such limits. Heights count from the bent sheet, and nearest atoms are in Å from the defect's middle, with z along the normal. Moments are Hirshfeld's. A small v is a vacancy.", "notes": ["O_ad(-1) ended with another shape in rev-vdW-DF2 than it started with.", "At the charge +2, r²SCAN+rVV10 didn't hold a further hole at the defect.", "In r²SCAN+rVV10 the level to the charge +1 lies well inside the valence band, and isn't listed.", "In HSE06 the level to the charge -2 lies well inside the conduction band, and isn't listed."], "host_values": {"vacuum": "Energies count from the mean of the two faces' vacuum levels. In HSE06 that of the S face, at positive z, lies 0.78 eV above the Se face's.", "lattice_constants_Å": {"HSE06": [3.215], "r²SCAN+rVV10": [3.237], "rev-vdW-DF2": [3.236]}, "bonds_in_HSE06_Å": {"Mo–S": [2.4], "Mo–Se": [2.5]}, "band_gap_eV": {"HSE06": 2.1, "screened hybrid": 2.59, "r²SCAN+rVV10": 1.67, "rev-vdW-DF2": 1.61, "r²SCAN+rVV10 with spin–orbit coupling": 1.6, "G₀W₀ from r²SCAN, on HSE06's structure": 2.33}, "valence_band_from_the_vacuum_eV": {"HSE06": -6.07, "screened hybrid": -6.33, "r²SCAN+rVV10": -5.88, "rev-vdW-DF2": -5.86, "r²SCAN+rVV10 with spin–orbit coupling": -5.82}, "static_screening_length_in_r²SCAN+rVV10_Å": 46.3, "formation_energy_eV_per_formula_unit": {"HSE06": -2.58, "r²SCAN+rVV10": -2.38, "rev-vdW-DF2": -2.23}}, "formation_energy_when_neutral_eV": {"from O₂ gas": {"HSE06": 0.57, "r²SCAN+rVV10": 0.33, "rev-vdW-DF2": 0.27}}, "energy_released_as_the_free_neutral_atom_joins_the_sheet_eV": {"HSE06": 2.15, "r²SCAN+rVV10": 2.5, "rev-vdW-DF2": 2.81}, "charge_with_the_Fermi_level_at_mid_gap": {"HSE06": "0", "screened hybrid": "0", "r²SCAN+rVV10": "0", "rev-vdW-DF2": "0"}, "charges_stable_within_the_gap": {"HSE06": [0], "screened hybrid": [0]}, "charge_transition_levels": [{"transition": "(0/-1)", "caution": "Some of these results are doubtful; see the notes after them.", "from_the_vacuum_eV": {"HSE06": -3.59, "screened hybrid": -3.66, "r²SCAN+rVV10": -3.69, "rev-vdW-DF2": -3.89, "r²SCAN+rVV10 with spin–orbit coupling": -3.7}, "above_the_valence_band_eV": {"HSE06": 2.48, "screened hybrid": 2.68, "r²SCAN+rVV10": 2.19, "rev-vdW-DF2": 1.97, "r²SCAN+rVV10 with spin–orbit coupling": 2.12}, "below_the_conduction_band_eV": {"HSE06": -0.37, "screened hybrid": -0.08, "r²SCAN+rVV10": -0.52, "rev-vdW-DF2": -0.36, "r²SCAN+rVV10 with spin–orbit coupling": -0.52}, "notes_on_the_results": {"caution": ["At the charge -1 the carrier is lower when spread over the cell in HSE06 and r²SCAN+rVV10, where a higher state that holds it is counted."]}}], "agreement_of_the_methods": "HSE06, r²SCAN+rVV10 and rev-vdW-DF2 agree on the sign of the formation energy from the elements, and span 0.30 eV, or 53% of the largest. HSE06, screened hybrid, r²SCAN+rVV10 and rev-vdW-DF2 agree on its charge at mid-gap. From the vacuum, the 4 functionals' (0/-1) levels span 0.30 eV, or 14% of HSE06's gap.", "states": [{"charge": 0, "method": "HSE06", "net_spin_μB": 0, "structure": "One O lies 1.50 Å beyond the sheet's outer plane of atoms, in line with a site of Se along the normal, with 1 Se at 1.64 Å.", "Bader_charges_e": ["O -0.99"], "one_electron_levels_in_the_gap_eV": {"HSE06": [], "r²SCAN+rVV10 with spin–orbit coupling": []}, "nearest_atoms": ["O 0.00 0.00 -3.08", "Se 0.00 0.00 -1.44", "Se 1.61 2.79 -1.59", "Se 3.22 0.00 -1.59", "Se -1.61 -2.79 -1.59", "Se -3.22 0.00 -1.59", "Se -1.61 2.79 -1.59", "Se 1.61 -2.79 -1.59", "Mo 1.65 0.95 0.11", "Mo -1.65 0.95 0.11", "Mo 0.00 -1.91 0.11"]}, {"charge": -1, "method": "HSE06", "net_spin_μB": 1, "structure": "One O lies 1.58 Å beyond the sheet's outer plane of atoms, leaning from its nearest atom, with 1 Se at 1.69 Å.", "largest_moments_μB": ["Mo 0.62", "O 0.16", "Se 0.11", "Mo -0.05", "Mo -0.05"], "Bader_charges_e": ["O -1.02"], "one_electron_levels_in_the_gap_eV": {"HSE06": ["0.99: up, filled, 49% on Mo, 27% on Se, 15% on O, 9% on S", "0.24: down, filled, 55% on Mo, 18% on Se, 14% on O, 13% on S"], "r²SCAN+rVV10 with spin–orbit coupling": ["0.20: filled", "1.14: filled"]}, "charge_correction_eV": 0.83, "nearest_atoms": ["O 0.00 0.00 -3.20", "Se -0.74 0.43 -1.74", "Se 2.39 0.48 -1.61", "Se 0.78 -2.31 -1.61", "Mo 0.78 1.40 0.06", "Mo -0.82 -1.38 0.06", "Se 0.76 3.27 -1.61", "Se -2.45 -2.29 -1.61"]}], "lowest_neutral_shapes_of_the_search": [{"method": "r²SCAN+rVV10, roughly, in the small cell", "above_the_lowest_eV": 0.0, "net_spin_μB": 0, "structure": "One O lies 1.51 Å beyond the sheet's outer plane of atoms, in line with a site of Se along the normal, with 1 Se at 1.64 Å."}, {"method": "r²SCAN+rVV10, roughly, in the small cell", "above_the_lowest_eV": 0.9, "net_spin_μB": 0, "structure": "One O lies 0.38 Å beyond the sheet's outer plane of atoms, with 1 Se at 1.72 Å and 1 Mo at 2.13 Å. Of the host's atoms, these have drawn apart: Mo–Se from 2.52 to 3.18 Å."}], "run_times": ["r²SCAN+rVV10 single point in our DFT code (48 atoms): 18 s on 4 vCPUs (AMD EPYC).", "r²SCAN+rVV10 rough relaxations of the search, up to eight in turn, in our DFT code, 16 runs (49 atoms): 45 to 1,742 s each on 4 vCPUs (AMD EPYC, Intel Xeon).", "relaxations with a learned potential, and not DFT (49 atoms): 10 s on one shared H100.", "relaxations with the learned potential PET-MAD, and not DFT (49 atoms): 108 s on 16 vCPUs (AMD EPYC).", "r²SCAN+rVV10 single point in our DFT code, 5 runs (108 to 109 atoms): 34 to 79 s each on 16 vCPUs (AMD EPYC).", "r²SCAN+rVV10 relaxation in our DFT code, 17 runs (109 atoms): 79 to 515 s each on 16 vCPUs (AMD EPYC, Intel Xeon).", "HSE06 single point in our DFT code (108 atoms): 14 s on one H200.", "HSE06 relaxation in our DFT code (109 atoms): 19 s on one H200.", "HSE06 relaxation in our DFT code, 5 runs (109 atoms): 384 to 1,769 s each on 16 vCPUs (Intel Xeon).", "HSE06 relaxation in our DFT code (109 atoms): 33 s on one H100.", "HSE06 search for a lower electronic state in our DFT code (109 atoms): 55 s on one H200.", "r²SCAN+rVV10 search for a lower electronic state in our DFT code, 3 runs (109 atoms): 461 to 565 s each on 16 vCPUs (Intel Xeon).", "screened hybrid single point in our DFT code (108 atoms): 28 s on one H200.", "screened hybrid single point with a search for a lower electronic state in our DFT code (109 atoms): 45 s on one H200.", "rev-vdW-DF2 single point in our DFT code (108 atoms): 40 s on 16 vCPUs (AMD EPYC).", "rev-vdW-DF2 relaxation with a search for a lower electronic state in our DFT code, 3 runs (109 atoms): 85 to 638 s each on 16 vCPUs (AMD EPYC, Intel Xeon).", "r²SCAN+rVV10 spin–orbit single point in our DFT code (108 atoms): 14 s on one H200.", "r²SCAN+rVV10 spin–orbit single point with a search for a lower electronic state in our DFT code (109 atoms): 20 s on one H200.", "HSE06 search for a lower electronic state in our DFT code, 2 runs (109 atoms): 1,233 to 2,039 s each on 32 vCPUs (Intel Xeon).", "screened hybrid single point with a search for a lower electronic state in our DFT code, 2 runs (109 atoms): 1,356 to 6,777 s each on 32 vCPUs (AMD EPYC 9755, Intel Xeon).", "r²SCAN+rVV10 spin–orbit single point with a search for a lower electronic state in our DFT code, 2 runs (109 atoms): 552 to 747 s each on 32 vCPUs (AMD EPYC, AMD EPYC 9755)."]}